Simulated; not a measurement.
{"formula": "SrBiO3", "space_group": "P2_1/c", "property": "point defect", "of": {"defect": "O vacancy", "site": ["O", "4e", 0.2345, 0.6932, 0.4476]}, "method": {"name": "HSE06 supercell at one k-point, with the atoms held where r²SCAN left them after a search in PBEsol, and corrected for its size", "program": "VASP 6.6.1, with our DFT code for the band gap and the permittivities, and pydefect 0.10.1 for the correction", "known_error": "Seven anion vacancies' levels were 0.5 eV from measured ones on average."}, "notes": ["Charges from +2 to −2 were calculated, in a supercell of 80 atoms whose images lie 11.9 Å apart. There, at one mean-value k-point, away from Γ, VASP relaxed twelve defect structures with PBEsol, and then, with r²SCAN, the best at each charge that the defect held. A relaxation stops, often at its first step in the second functional, once it is predicted to gain under 4 meV more in the first or 8 meV in the second, and that gain is counted. One that runs out of steps may have up to 50 meV left. The size correction (after Kumagai and Oba) uses a static permittivity of 26 to 37 by axis. Of three sites it is on the one that is lowest at a charge of 0, by 0.08 and 0.11 eV in PBEsol. Its other charges were started only there, and on another site its levels may differ.", "The remaining notes are on the crystal's structure and ground state.", "With spin–orbit coupling a gap in r²SCAN is usually too narrow, so it needn't be nearer the real one than the gap without."], "caution": "Some of these results are doubtful; see the notes after them.", "values": {"host_band_gap_eV": 1.19, "stable_charges": [2, 0], "further_charges_may_be_stable": true, "transition_levels": [{"charges": "+2/0", "above_valence_band_eV": 0.43, "below_conduction_band_eV": 0.76}]}, "structure": {"cell": {"a": 5.947, "b": 6.128, "c": 10.363, "beta": 124.94}, "sites": [["Sr", "4e", 0.2366, 0.0502, 0.7507], ["Bi", "2a", 0, 0, 0], ["Bi", "2d", 0.5, 0, 0.5], ["O", "4e", 0.1298, 0.2154, 0.4413], ["O", "4e", 0.2345, 0.6932, 0.4476], ["O", "4e", 0.3419, 0.0417, 0.2376]], "relaxed_in": "r²SCAN", "starting_structure": "a measured one from the Crystallography Open Database"}, "ground_state": {"method": "r²SCAN", "program": "our DFT code", "energy_above_hull_meV_per_atom": 0, "magnetic_order": "none"}, "notes_on_the_results": {"notes": ["VASP then ran HSE06 on three of the defect's structures and on the perfect cell, with the atoms held. Those are the states that were stable in r²SCAN or might become so, and the hybrid hasn't tested any other charge. The valence-band top is the perfect cell's highest level, moved by r²SCAN's step from its k-point to the true top, and the gap of 1.2 eV is HSE06's by our DFT code. These values leave out spin–orbit coupling, which narrows the ground state's gap by 0.10 eV.", "As the Fermi level rises through the gap, the defect's charge seems to go from +2 to 0. (+2/0) lies 0.43 eV above the valence-band top and 0.76 eV below the conduction-band bottom. It takes more than one electron at once (negative U), and there the charge +1 lies at most 0.43 eV higher (as 0 with a free hole). No negative state was found to be stable in the gap (though the crossing (0/−2) lies only 0.03 eV inside the conduction band).", "Counting from the valence-band top, the study from r²SCAN's energies, in the same gap, has (+2/0) at 0.56 eV; (0/−2) unsettled at 1.15 eV.", "At a charge of 0, its 2 nearest Bi (at first 2.12 to 2.31 Å away) move about 0.1 Å inwards, and its nearest Sr (at first 2.53 Å away) moves about 0.2 Å outwards. At a charge of +2, its 2 nearest Bi (at first 2.12 to 2.31 Å away) move about 0.05 Å inwards, and its nearest Sr (at first 2.53 Å away) moves about 0.2 Å outwards.", "The study in r²SCAN has these doubts, which the hybrid hasn't tested. A separate search, for the crystal's doping limits, found this defect lower, with a formation energy at the valence-band top of −0.84 eV at a charge of +4, though perhaps on another site. So a stable charge or a level may be missing or wrong here.", "The remaining notes are on the crystal's structure and ground state.", "Learned potentials relaxed some other structures of this formula and put them higher, and DFT didn't calculate them, so one may still be lower.", "At its size, the gap in r²SCAN is typically 20 to 40% too narrow, by our tests, and can be under half the real one."]}, "run_times": {"this_property": ["Our DFT code, r²SCAN single point (20 atoms, 126 k-points): 7 s on 16 vCPUs (AMD EPYC).", "Our DFT code, HSE06 single point with band energies (20 atoms, 60 k-points, bands at 6 k-points): 3.0 min on 16 vCPUs (AMD EPYC).", "Our DFT code, r²SCAN single point with band energies (20 atoms, 75 k-points, bands at 4 k-points): 14 s on 4 vCPUs (AMD EPYC).", "Our DFT code, r²SCAN DFPT Γ-point phonons, permittivity and Born charges with their ground state (20 atoms, 72 k-points, further k-points of its own for the field's response): 92 s on 16 vCPUs (AMD EPYC).", "pydefect, finite-size charge corrections, 12 runs: 2 to 3 s each on 4 vCPUs, summing to 28 s.", "Its runs, timed or not, include those on the perfect crystal, and the semilocal search for the defect's structures."]}}